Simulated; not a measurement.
{"what": "Modifying a surface, as before an etch: added HF, on a rearranged form of amorphous Al₂O₃ with OH", "coverage": "1 HF molecule in the cell, which is 0.9 per nm²", "series": "The coverage changes, through 1, 2, 4, 6 and 8 in the cell.", "method": "Plane-wave PAW DFT in our DFT code, with a smooth cutoff centred on 570 eV, a Γ-centred 2×2 mesh, a dipole correction, and Gaussian smearing of 0.02 eV, extrapolated to zero. Slabs and gases were relaxed in r²SCAN+rVV10. RPBE, rev-vdW-DF2 and HSE06 are single points on the r²SCAN+rVV10 structures and lattice, and of those only rev-vdW-DF2 has dispersion. The cell keeps the untreated lattice, so a modified layer can be strained. Energies have no zero-point, thermal or spin–orbit terms, and none is a barrier. Each slab's energy had a search for lower electronic states, spin-polarised ones included (a lighter one in HSE06). Each gas is the lowest of a few shapes, in each functional's own lowest spin, which needn't be the measured ground state.", "starting_surface": "Al₃₆H₁₄O₆₁, over 110.9 Å². The slab was cut from a glass that the learned potential PET-MAD-S 1.6 quenched from the melt, and that r²SCAN+rVV10 relaxed to zero stress. Its lower part is held, and carries three split water molecules. That potential placed the water, and annealed the slab, and r²SCAN+rVV10 then chose among several forms. This is one patch of 1.1 nm² of one glass, whose sites differ from each other and from other patches'. All that, and any count in its name, describes the surface as it was first made. A further search with nothing added, on learned potentials and then in DFT, found a rearranged form, which is the start here. Its energy against the first, in eV a cell, is -0.96 in r²SCAN+rVV10, -0.97 in RPBE and -1.06 in rev-vdW-DF2. Back bonds broken: 7 Al–O. New ones: 8 Al–O. It has 2 fewer OH and 1 more H₂O. Some H has gone into the slab, down to 3.5 Å under the first form's top cation. Atoms other than H, N, O, S and halogens that lie over 1.2 Å from the first places that they best match: 1 Al (up to 1.3 Å). A real surface needn't have this form.", "search": "Basin hopping with short anneals, on the learned potentials PET-MAD-XS and PET-MAD-S (1.6), which have no spin, tried 3,841 structures, with the added atoms on the surface, in its bonds and beneath it. The lowest from a search that began on the surface as it was first made was a start and a candidate too. The lowest structures at a neighbouring coverage (after a further search) and with other added elements were also tried here, first on a learned potential. The surface's own atoms could move, but none was added or lost. A structure didn't count if a molecule had come off (but for a hydride that hydrogen bonds hold), if two like added atoms had bonded, if one lay among the held atoms, or if it stood over 6 Å above the starting top. DFT calculated 17 of them and relaxed 10, with PET-MAD-S choosing the optimiser's steps. The lowest in this cell needn't be the real surface's form, nor one that it can reach.", "known_errors": "This surface's values haven't been checked against measurements. On elemental metals, r²SCAN+rVV10 overbound 14 measured adatoms by a mean 12% of their bonds (0.41 eV), and RPBE erred by 5%. Against nine measured enthalpies of reactions among main-group gases, the bare electronic energies were off by a mean 2% (0.16 eV) in r²SCAN+rVV10, 8% in RPBE, 5% in rev-vdW-DF2 and 2% in HSE06. Against four of tungsten's fluorides, which also lack spin–orbit coupling, r²SCAN+rVV10 overbound by a mean 7% (0.9 eV). Removal energies haven't been checked against measurements, and aren't etch rates. They can jump by several eV between coverages, with how well the hole heals. Of about 1,600 whose remaining atoms another calculation also reached, a fifth were over 10% lower with the rest in its lowest known form. RPBE's removal energies can be far below the others'. In one test each on Si, TiN and HfO₂, relaxing the slabs in RPBE at its own volume raised them by 1, 5 and 19% (up to 0.65 eV), which closed under a fifth of that difference. A second search, twice as hard and from another seed, ended over 0.05 eV a cell above or below the first in 3 of 78 plain overlayers, and in 33 of 76 rebuilt layers. Those 33 differed by a median 3% of the mean reaction energy (0.04 eV), and four by over 10%. On the same structures and one k-point, VASP differed from our DFT code by a mean 0.7% in both 173 reaction energies (0.01 eV) and 100 removal energies (0.03 eV). Lower structures can still have been missed. A rebuilt layer's shift of levels depends on the structure that its search ended in, which all the methods share. In 76 such layers a second search moved it by a mean 22% (0.24 eV) in r²SCAN+rVV10, and by up to 2 eV, with a change of sign. It moved 78 plain overlayers' shifts by a mean 4%, and seven of those by 0.05 to 0.5 eV.", "lowest_structure_in_r²SCAN+rVV10": "Back bonds broken in the cell: 1. Added atoms that lie beneath a neighbour, other than H on N, O or a halogen: 0. Still whole: 0 of the 1 HF.", "reaction_energies_eV (negative is downhill)": [{"reaction": "HF(g) → HF(surface, split or whole)", "mean_from_the_starting_surface": {"r²SCAN+rVV10": -1.93, "RPBE": -1.4, "rev-vdW-DF2": -1.75, "HSE06": -1.76}, "methods_on_its_sign": "they agree"}], "taking_off_an_atom": {"about": "The energy to take one atom of the surface into the gas, alone or with ligands from within 5 Å. PET-MAD-S ranked up to 12 unlike atoms that have enough within that reach, mostly with only their own and the nearest others, and DFT relaxed what the easiest of those left behind. That had no further search, so each value is an upper bound on its reaction's energy in this cell. A lone atom was taken from a modified site. Bonds and moves are net changes, since a like atom can drop into the hole. Only these products were tried.", "from_this_surface": [{"leaves_as": "H₂O(g)", "its_unpaired_electrons_in_r²SCAN+rVV10": 0, "energy_eV": {"r²SCAN+rVV10": 1.26, "RPBE": 0.56, "rev-vdW-DF2": 1.11, "HSE06": 0.93}, "methods_on_the_sign": "they agree", "bonds_cut": {"Al–O": 1}, "its_ligands": "It had 2 of its 2 ligands already.", "atoms_tried": 12, "largest_move_of_the_rest_Å": 0.71}]}, "the_modified_layer": {"about": "All in r²SCAN+rVV10, as means over each group. For the surface's own atoms, two numbers are the values before and after the modification. Bonds are judged by distance. A back bond joins two of the starting surface's atoms, other than H and terminal groups, and counts as broken once it's 25% longer or another atom has gone into it. ICOHP (more negative for a stronger covalent bond, and not a bond energy) and the bond order ICOBI come from our DFT code's own, still provisional projection, and compare only between bonds of the same elements. Bader's charges are left out where their basins are in doubt. Löwdin's depend on the projection, and show only trends.", "added_atoms": [{"atoms": "1 F, bonded to 1 Al", "height_over_those_Å": 1.32, "Bader_charge_e": -0.89, "Löwdin_charge_e": -0.55, "F–Al": {"length_Å": 1.658, "ICOHP_eV": -7.59, "ICOBI": 0.63}}, {"atoms": "1 H, bonded to 1 O", "height_over_those_Å": 0.85, "Bader_charge_e": 0.64, "Löwdin_charge_e": 0.38, "H–O": {"length_Å": 0.999, "ICOHP_eV": -9.0, "ICOBI": 0.69}}], "lowest_and_highest_added_atom_over_the_starting_top_Å": [-2.62, -0.21], "mean_distance_to_the_nearest_like_added_atom_Å": {"H": 10.36, "F": 10.36}, "the_surface's_atoms": [{"atoms": "1 Al, bonded to 1 F of the added atoms", "rise_Å": 0.81, "Bader_charge_e": [2.57, 2.59], "change_of_Löwdin_charge_e": 0.1, "back_bonds_an_atom": {"before": 3.0, "kept": 2.0, "broken": 1.0}, "kept_back_bonds": {"to": "O", "length_Å": [1.834, 1.801], "ICOHP_eV": [-5.53, -5.59], "ICOBI": [0.527, 0.532]}}, {"atoms": "1 O, bonded to 1 H of the added atoms", "rise_Å": -0.18, "Bader_charge_e": [-1.71, -1.53], "change_of_Löwdin_charge_e": 0.11, "back_bonds_an_atom": {"before": 3.0, "kept": 2.0, "broken": 1.0}, "kept_back_bonds": {"to": "Al", "length_Å": [1.959, 1.896], "ICOHP_eV": [-4.74, -5.06], "ICOBI": [0.449, 0.45]}}], "broken_back_bonds_in_the_cell": 1}, "levels_eV": {"about": "The edges are the highest filled and lowest empty levels on the mesh, from the vacuum over the top face. The whole slab's are often states of its untreated back, so the upper half's take only levels with a third or more of their weight above about the starting slab's middle, and can jump by 1 eV or more as a level crosses that share. They are a thin slab's, which may be surface states, and aren't the bulk's ionisation energy or electron affinity.", "edges": {"r²SCAN+rVV10": {"before": {"whole_slab": [-5.89, -1.68], "upper_half": [-5.89, -1.68]}, "after": {"whole_slab": [-5.93, -1.68], "upper_half": [-5.93, -1.68]}}, "HSE06": {"before": {"whole_slab": [-6.72, -1.47], "upper_half": [-6.72, -1.47]}, "after": {"whole_slab": [-6.77, -1.48], "upper_half": [-6.77, -1.48]}}}, "rise_of_the_vacuum_level_over_the_held_atoms'_potential": {"r²SCAN+rVV10": 0.08, "RPBE": 0.08, "rev-vdW-DF2": 0.06, "HSE06": 0.09}}, "other_structures": {"others_that_r²SCAN+rVV10_relaxed_to_within_0.01_to_0.2_eV_a_cell": 4, "some_with_other_sites_or_bonds (which needn't be the next lowest)": [{"r²SCAN+rVV10_energy_above_this_one_eV_a_cell": 0.52, "added_atoms": "1 F bonded to 1 Al; 1 H bonded to 1 O. Broken bonds of the surface's own: 0."}]}, "structure": {"about": "Relaxed in r²SCAN+rVV10, in Cartesian Å, and without its 57 deepest atoms.", "cell": [[10.363, 0.0, 0.0], [-0.074, 10.699, 0.0], [0.0, 0.0, 31.0]], "added": ["F 6.03 10.65 13.47", "H 9.58 10.44 11.06"], "others": ["H 9.71 2.29 14.19", "O 9.76 2.03 13.27", "H 9.10 10.43 13.11", "H 9.19 4.99 12.71", "H 0.86 1.64 12.50", "O 8.44 4.48 12.37", "O 8.61 10.09 12.35", "H 8.62 7.76 12.24", "Al 7.09 0.11 12.15", "Al 8.76 2.75 12.03", "O 8.84 6.91 11.84", "O 7.25 1.86 11.80", "H 2.00 0.72 11.80", "O 1.43 1.50 11.70", "Al 7.59 5.67 11.13", "O 3.40 9.78 11.13", "O 6.22 4.48 11.05", "O 0.87 8.23 11.01", "O 3.39 6.73 10.86", "H 0.56 9.15 10.86", "O 6.32 6.94 10.82", "O 6.26 9.94 10.77", "O 0.63 5.57 10.70", "O 3.62 4.26 10.68", "O 4.67 1.75 10.68", "Al 2.67 8.31 10.65", "Al 6.16 2.75 10.63", "O 9.63 2.80 10.52", "Al 4.73 0.01 10.41", "Al 4.95 5.67 10.41", "Al 9.89 7.08 10.28", "Al 2.32 5.33 10.28", "O 10.07 10.62 10.21", "Al 6.81 8.38 9.94", "Al 0.58 1.64 9.84", "Al 3.22 2.68 9.79", "O 8.56 8.49 9.70", "Al 10.21 4.29 9.68", "O 8.68 5.60 9.68", "O 1.46 3.31 9.53", "O 2.29 1.03 9.40", "O 6.94 2.57 9.11", "O 2.45 8.63 8.88", "Al 9.10 9.94 8.77", "O 5.20 5.77 8.67", "O 4.54 10.51 8.59", "O 2.45 5.70 8.55", "O 0.05 7.07 8.52", "Al 2.75 10.34 8.48", "O 4.22 3.17 8.40", "H 5.15 2.88 8.38", "O 7.61 0.03 8.28", "O 9.82 1.32 8.26", "O 6.20 8.35 8.23"]}, "run_times": ["r²SCAN+rVV10 relaxation of the starting surface in our DFT code, with other functionals' single points, 2 runs (111 atoms): 386 to 789 s each on 16 vCPUs (AMD EPYC, Intel Xeon).", "r²SCAN+rVV10 relaxations of a gas in our DFT code, with other functionals' single points, 2 runs (2 to 3 atoms): 800 to 1,851 s each on 8 vCPUs (AMD EPYC).", "r²SCAN+rVV10 relaxations with the treatment undone, in our DFT code (111 atoms): 96 s on 16 vCPUs (AMD EPYC).", "HSE06 single points in our DFT code, from r²SCAN+rVV10's states, 2 runs (111 to 113 atoms): 566 to 897 s each on 32 vCPUs (Intel Xeon).", "basin hopping on the learned potentials PET-MAD-XS and PET-MAD-S (1.6), 3 runs (113 atoms): 1,043 to 1,915 s each on 16 vCPUs (AMD EPYC, Intel Xeon).", "r²SCAN+rVV10 relaxations of a coverage's candidates in our DFT code, with other functionals' single points (113 atoms): 2,282 s on 16 vCPUs (AMD EPYC).", "relaxations with a learned potential, and not DFT, 2 runs (113 atoms): 1 to 2 s each on one shared H100.", "r²SCAN+rVV10 relaxations of the surfaces that products leave behind, in our DFT code, with other functionals' single points (110 atoms): 1,305 s on 16 vCPUs (Intel Xeon)."]}